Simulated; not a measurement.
{"formula": "Gd0.75Er0.25VO4", "space_group": "I4_1/amd", "property": "random alloy", "of": {"alloy": "Gd1-xErxVO4", "x": 0.25}, "method": {"name": "r²SCAN on a special quasirandom cell of 96 atoms, at 0 K and without the entropy of mixing; the gap is HSE06's without spin–orbit coupling, from that cell's highest filled level to its lowest empty one", "program": "Our DFT code, and icet 4.0 for the arrangement"}, "notes": ["The gap is that of one small arrangement, whose outermost levels may lie on a few atoms, so it can differ in a larger cell.", "Real 4f levels can lie within the gap, and absorb light below it.", "In our tests two codes' mixing energies differed by up to 1.3 meV per atom, which here would be 0.04 eV in the interaction parameter.", "Holding 4f in the core leaves false steps in volume: in our tests on insulators it was about 2% too large with Pr or Nd and 1 to 2% too small with Dy to Tm, against about 0.5% too large with La, Y or Lu. So the end members' difference in size, and the mixing energy that comes from it, can be far off where that difference is small.", "All these orders and moments are of the electrons outside the 4f shells of Er, which are held in the core. Real 4f moments add to or oppose them, and can outweigh them.", "r²SCAN can choose the wrong magnetic order for an end member, or give one to a crystal that really has none.", "The cell holds only 4 Er atoms, so it is a rough stand-in for a random alloy.", "The distances are means over each shared site's 8 nearest atoms.", "Er is calculated as trivalent, with its 4f electrons held in the core, so their moment and levels are left out. Its PAW file is pslibrary's, regenerated with an added f projector that was set by agreement with VASP.", "Holding 4f in the core leaves false steps in formation energy from one lanthanide to the next. In our tests against measurement, and relative to La₂O₃, the sesquioxides in plain r²SCAN are bound too weakly by 0.4 eV for each Pr, 0.25 for Nd and 0.1 for Sm, and too strongly by up to 0.1 for Tb to Er and 0.2 for Tm. Gd's and Lu's, with 4f in the valence, are 0.15 and 0.2 too weak on that scale. The steps are smaller in alloys. A frozen 4f shell overstates the lanthanides' contraction. In our r²SCAN tests against measured cells, insulators' volumes were typically 2% too large with Pr or Nd and 1 to 2% too small with Dy to Tm, against 0.5% too large with Y, La or Lu."], "caution": "Some of these results are doubtful; see the notes after them.", "values": {"band_gap_eV": 4.51, "mixing_energy_meV_per_atom": 1.4, "interaction_parameter_eV_per_shared_site": 0.045, "formation_energy_eV_per_atom": -3.267, "net_spin_moment_without_the_4f_moments_of_Er_μB_per_atom": 0.0, "mean_sizes_of_spin_moments_in_atomic_spheres_without_the_4f_moments_of_Er_μB": {"Gd": 6.87}, "density_g_per_cm3": 5.61, "volume_Å3_per_atom": 13.54, "volume_above_vegards_law_percent": 0.0, "mean_nearest_neighbour_distances_Å": {"Gd–O": 2.4, "Er–O": 2.35}}, "structure": {"origin_choice": 2, "cell": {"a": 7.175, "c": 6.314}, "sites": [[{"Gd": 0.75, "Er": 0.25}, "4a", 0, 0.75, 0.125], ["V", "4b", 0, 0.25, 0.375], ["O", "16h", 0, 0.0669, 0.2024]], "relaxed_in": "r²SCAN", "starting_structure": "one between the relaxed GdVO4 and ErVO4, both begun in the structure of GdVO4, which is a measured one from the Crystallography Open Database"}, "ground_state": {"method": "r²SCAN", "program": "our DFT code", "energy_above_hull_meV_per_atom": 1}, "notes_on_the_results": {"notes": ["The cell's spins were started in the antiferromagnetic order that was found for GdVO4. No other start was tried, so a lower state may exist, and a real alloy's spins may be disordered. The mixing energy is taken from each end member's own lowest state, which for ErVO4 has no moments.", "The structure is the supercell's average, in GdVO4's symmetry, and the atoms lie up to 0.06 Å from its sites. A learned potential took the relaxation's first steps, and DFT finished it.", "The formation energy is relative to hcp Er (taken without spin, though weak 5d moments would lower that metal by about 20 meV per atom in r²SCAN with 4f frozen), ferromagnetic hcp Gd, bcc V and O₂ molecules.", "Another structure of this formula, one built by analogy with a form of Gd₃YV₄O₁₆, in space group C222, is level with the crystal, and has nearly the same volume."], "on_the_method": {"known_error": "In our tests on 35 oxides of early transition metals to which it gave over 4 eV, HSE06's gap was always wider than the measured one, mostly an edge of absorption, by 1.0 eV on average."}}, "run_times": {"this_property": ["Our DFT code, r²SCAN single point, 10 runs (spin-polarised): from 5 s (12 atoms, 4×4×4 k-mesh) to 24 s (12 atoms, 6×6×6 k-mesh) on 4 vCPUs, summing to 2.2 min.", "Our DFT code, r²SCAN relaxation, 2 runs (12 atoms, spin-polarised, 6 steps): 19 s (4×4×4 k-mesh) and 19 s (32 k-points) on 4 vCPUs (Intel Xeon).", "Our DFT code, r²SCAN single point with band energies (12 atoms, 6×6×6 k-mesh, bands at 60 k-points, spin-polarised): 14 s on 16 vCPUs (AMD EPYC).", "Our DFT code, r²SCAN single point with band energies (12 atoms, 6×6×6 k-mesh, bands at 4 k-points, spin-polarised): 25 s on 4 vCPUs (Intel Xeon 6975P-C).", "The learned potential PET-OMat, first guess at the structure, which DFT may not use (12 atoms): 12 s on 4 vCPUs (AMD EPYC).", "Our DFT code, r²SCAN single point, 2 runs (12 atoms): 10 s (256 k-points) and 11 s (4×4×4 k-mesh, spin-polarised) on 4 vCPUs.", "Our DFT code, r²SCAN single point (96 atoms, 36 k-points, spin-polarised): 4.3 min on 16 vCPUs (AMD EPYC).", "Our DFT code, r²SCAN relaxation (12 atoms, 4×4×4 k-mesh, 6 steps): 11 s on 4 vCPUs (AMD EPYC).", "Our DFT code, r²SCAN relaxation (96 atoms, 8 k-points, spin-polarised, 6 steps): 2.2 min on 16 vCPUs (AMD EPYC).", "Our DFT code, r²SCAN single point with band energies, 3 runs (12 atoms, 4×4×4 k-mesh): from 8 s (bands at 9 k-points) to 9 s (bands at 60 k-points) on 4 vCPUs (AMD EPYC), summing to 25 s.", "Our DFT code, r²SCAN single point with band energies, 2 runs (96 atoms, 36 k-points, spin-polarised): 6.8 min (bands at 26 k-points) and 7.5 min (bands at 36 k-points) on 16 vCPUs (AMD EPYC).", "The learned potential PET-OMat, relaxations of the shaken end members, with the choice of their supercell (96 atoms): 75 s on 4 vCPUs (AMD EPYC).", "icet and the learned potential PET-OMat, search for a special quasirandom structure, and its relaxation to start DFT from (96 atoms): 38 s on 4 vCPUs (AMD EPYC).", "Our DFT code, HSE06 single point with band energies (96 atoms, 8 k-points, bands at 1 k-point, spin-polarised): 1.7 h on 32 vCPUs (AMD EPYC).", "Together these used 59 vCPU-hours.", "Its runs, timed or not, include those on its pure end members."]}}